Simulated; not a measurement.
{"formula": "RhPCl2", "space_group": "P3m1", "property": "refractive index and optical absorption", "method": {"name": "r²SCAN+rVV10 by independent particles, moved to HSE06's gap, without excitons, local fields, phonons or spin–orbit coupling", "program": "dft", "known_error": "In our tests on 54 crystals with direct gaps over 1.2 eV, it missed the refractive index measured below the gap by 3% on average, while Abbe numbers were about a quarter too high, and absorption near the edge was often only half the measured."}, "notes": ["Local fields would lower the index and the absorption most for light polarised perpendicular to its layers. In our tests on four layered semiconductors, that index less the one within the layers was 0.2 to 0.6 too high, so a large birefringence may be half the real one, and a small one many times too small or of the wrong sign.", "If this gap lies between the filled and the empty d levels of Rh, excitations within that shell can absorb light far below it.", "The onsets share the error of HSE06's gap. In our tests on 13 compounds of Ru, Rh or Os without moments, to which it gave under 2.3 eV, HSE06's gap was always wider than the measured one, by 0.35 eV on average.", "The remaining notes are on the crystal's structure and ground state.", "In our tests on compounds of Rh, Ir, Pd, Pt or Au with oxygen or a halogen, the gap in r²SCAN+rVV10 was typically 30 to 50% narrower than HSE06's, which may itself be too wide."], "caution": "Some of these results are doubtful; see the notes after them.", "values": {"refractive_index_at_long_wavelengths": 2.58, "electronic_permittivity": 6.66, "refractive_index_at_589_nm": 2.78, "refractive_index_at_589_nm_by_polarisation": {"across c": 2.87, "along c": 2.59}, "birefringence_at_long_wavelengths": 0.172, "birefringence_at_589_nm": 0.275, "abbe_number": 9.5, "onset_of_direct_absorption_at_1_per_μm_eV": 3.32, "onset_above_band_gap_eV": 0.42, "onset_of_direct_absorption_at_10_per_μm_eV": 3.39, "direct_absorption_at_589_nm_per_μm": 0, "efficiency_of_an_ideal_solar_cell_0.5_μm_thick_by_direct_absorption_percent": 1.8}, "structure": {"cell": {"a": 3.456, "c": 7.613}, "sites": [["Rh", "1a", 0, 0, 0], ["P", "1b", "1/3", "2/3", 0.1373], ["Cl", "1b", "1/3", "2/3", 0.4018], ["Cl", "1c", "2/3", "1/3", 0.7877]], "relaxed_in": "r²SCAN+rVV10", "starting_structure": "a calculated one from the Alexandria database"}, "ground_state": {"method": "r²SCAN+rVV10", "program": "dft", "energy_above_hull_meV_per_atom": 0, "magnetic_order": "none"}, "notes_on_the_results": {"notes": ["Every transition is moved up by 0.91 eV, which makes the least direct gap 3.32 eV, as in HSE06. The band gap in HSE06 is 2.89 eV, and without phonons nothing is absorbed between the two.", "The transition across r²SCAN+rVV10's least direct gap, at H, is allowed: its Kane energy 2|p|²/m is 1.57 eV, as a mean over polarisations (2.4 across c and 0.00 along c).", "The polarisations' onsets lie close together: their spread, from where one reaches 1 per μm to where all do, is 0.01 eV.", "Up to 10 eV, the mean ε₂, smoothed by 0.1 eV, has peaks of 10 at 3.8 eV, 8.2 at 4.6 eV, 7.5 at 6.5 eV and 3.5 at 8.3 eV.", "Sunlight (AM1.5G) offers 2.5 mA/cm² above the band gap of 2.89 eV, of which a film 500 nm thick on a mirror, with no reflection at its front, absorbs 0.8 by direct transitions. With only the radiative loss of a perfect absorber with that gap, a film's efficiency would be 1.8%. With so indirect a gap a real film also absorbs with a phonon's help, as silicon does, and could be far more efficient.", "Spin–orbit coupling, which is left out, narrows the band gap by 0.06 eV, and may move the onsets by as much."]}, "run_times": {"this_property": ["HSE06 single point with band energies (4 atoms, 144 k-points, bands at 6 k-points): 12 s on 16 vCPUs (Intel Xeon).", "r²SCAN+rVV10 single point with independent-particle optics (4 atoms, 243 k-points, 39 bands, k·p interpolation between the k-points): 14 s on 4 vCPUs (AMD EPYC).", "r²SCAN+rVV10 single point with independent-particle optics (4 atoms, 243 k-points, 1 k-point for the optics, 13 empty bands): 9 s on 4 vCPUs (AMD EPYC).", "Together these used 4.7 vCPU-minutes."]}}